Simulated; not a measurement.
{"fragment": "I", "formula": "I", "face": "CoSi(100)", "about": "Part of a network of reactions for the thermal atomic layer deposition of CoSi on itself. The slab was cut from the crystal at rev-vdW-DF2's lattice (a = 4.419 Å), and is 7.5 Å thick, with its lowest 50% of atoms held and Co and Si outermost. In rev-vdW-DF2 it had the lowest surface energy, by only 1 to 3%, of 29 endings of 6 low-index faces that aren't polar, each in its smallest cell, at chemical potentials midway between those of the film's equilibria with its two neighbouring solids. In rev-vdW-DF2's tests of this slab with Cl, CO and an adatom, a finer k-mesh than the energies' moved an energy of adsorption by up to 0.008 eV (0.5%), a wider cell (where the site was the same) by 0.005 eV (0.3%), and more held layers by 0.01 eV (0.7%), where the percentages are of those energies' mean size. The clean slab has no moment in rev-vdW-DF2, but r²SCAN+rVV10 has a magnetic state that is 20 meV an atom lower, which isn't used.", "method": "Plane-wave PAW DFT. rev-vdW-DF2 made the structures and vibrations, from starts that learned potentials proposed, and r²SCAN+rVV10, optB88-vdW and RPBE are single points on those structures. optB88-vdW is close kin to rev-vdW-DF2, so their agreement shows little, and RPBE has no dispersion, so it binds large fragments too weakly. A star marks what is adsorbed. Each fragment is alone in its cell on a clean face, where a film that grows is crowded and rough. Energies are electronic, with no zero-point energy unless they say so. The slab is Co48Si48, with its lowest 48 atoms held, in a cell of 1.17 nm² by 22.5 Å, with a dipole correction. Its k-mesh is 2×2 shifted for structures and 3×3 for energies, which are extrapolated from a Gaussian smearing of 0.2 eV. Each energy had a search for lower electronic states. rev-vdW-DF2's also tested for a magnet, and the other methods have spin only where it found one. Free molecules and solids were relaxed in rev-vdW-DF2 too, in cells and meshes of their own, and each method has one cutoff for them and the slab. Atoms count as bonded within 1.22 times the sum of their covalent radii plus 0.1 Å, and hollows of different stacking aren't told apart. Wavenumbers are with the slab held still, so by the reduced mass the stretch of a bond to one of its atoms is too low, by up to about half where that atom is much the lighter.", "search": "The learned potential PET-MAD relaxed 32 starts, which were made by docking it at random sites. Another learned potential relaxed 48 more starts. DFT relaxed 3 of the proposed structures.", "known_errors": ["Against 9 binding energies of H, O and small molecules on Ru, Rh and Ir, derived from measurements, the mean absolute error was 0.33 eV (29% of the mean size) in rev-vdW-DF2, 0.49 (43%) in r²SCAN+rVV10, 0.33 (29%) in optB88-vdW and 0.29 (25%) in RPBE. In rev-vdW-DF2, all of them were too strong. RPBE's error is mostly that of NH₃ and two alkanes, which it binds too weakly or not at all. In rev-vdW-DF2, 7 differences between them of over 0.2 eV (0.61 on average) were 25% off, and 100% had the right sign. So rev-vdW-DF2 missed our pass mark (0.2 eV and 25%, with differences under 50% off and 85% right in sign). Trends between faces are barely tested. No measured case had a halogen, a precursor or a large ligand, or was on Mo or a compound.", "A random 75 early fragments were searched again, about three times as hard and from another seed. In rev-vdW-DF2 that found a state over 0.1 eV lower (3% of a mean formation energy) in 6 of them, by at most 0.8 eV. The larger ones among them had had about 50 to 65 starts on PET-MAD, where later ones have 112."], "adsorption_energy_eV": {"reaction": "I(g) → I*", "unpaired_electrons_in_the_gas": 1, "rev-vdW-DF2": -2.7, "r²SCAN+rVV10": -2.79, "optB88-vdW": -2.69, "RPBE": -2.19, "range": "0.60 eV, 23% of their mean size (0.10 eV without RPBE)", "signs": "agree"}, "formation_energy_eV": {"reaction": "HI(g) → I* + 0.5 H2(g)", "rev-vdW-DF2": -1.58, "r²SCAN+rVV10": -1.7, "optB88-vdW": -1.61, "RPBE": -1.15, "range": "0.55 eV, 36% of their mean size (0.12 eV without RPBE)", "signs": "agree"}, "desorption": {"about": "Whole, by detailed balance with an ideal gas, assuming that every collision sticks with no barrier, on 15 sites a nm². It may react sooner. The adsorbate's atoms vibrate harmonically on a rigid slab, with imaginary modes and those under 50 cm⁻¹ raised to that, which understates the entropy of what is loosely bound.", "°C": [200, 300, 400], "rev-vdW-DF2_zero_point_change_on_adsorbing_eV": 0.01, "free_energy_of_adsorption_at_10_Pa_eV": {"rev-vdW-DF2": [-1.72, -1.52, -1.32], "r²SCAN+rVV10": [-1.8, -1.6, -1.4], "optB88-vdW": [-1.71, -1.5, -1.3], "RPBE": [-1.21, -1.0, -0.8]}, "log10_rate_constant_per_s": {"rev-vdW-DF2": [-14.5, -9.5, -6.1], "r²SCAN+rVV10": [-15.4, -10.3, -6.7], "optB88-vdW": [-14.3, -9.4, -6.0], "RPBE": [-9.0, -5.0, -2.2], "range": [6.4, 5.3, 4.5], "range_without_RPBE": [1.1, 0.9, 0.7]}}, "in_rev-vdW-DF2": {"bonded": "I to 1 Co and 1 Si", "bonds_to_the_slab_Å": {"I1–Co(s)": [2.57], "I1–Si(s)": [2.76]}, "bader_charge_e": -0.29, "work_function_eV": {"clean": 4.79, "with_it": 4.92}, "d_band_centre_of_the_bonded_atoms_when_clean_eV": -1.05, "largest_move_of_a_slab_atom_Å": 0.11, "wavenumbers_cm-1": "35 48 117", "structure_Å": "I1 0.00 0.00 2.40; Si(s) -1.26 0.65 0.03; Co(s) 0.89 -0.42 0.02"}, "run_times": ["a search for a fragment's poses with the learned potential PET-MAD (97 atoms): 47 s on 16 vCPUs (AMD EPYC).", "relaxations with a learned potential, and not DFT (97 atoms): 2 s on one shared H100.", "rev-vdW-DF2 relaxation of a slab, 4 runs (96 to 97 atoms): 26 to 109 s each on 16 vCPUs (AMD EPYC).", "rev-vdW-DF2 single point on a slab, with a search for lower electronic states, 3 runs (96 to 97 atoms): 20 to 561 s each on 16 vCPUs (AMD EPYC).", "r²SCAN+rVV10 single point on a slab, with a search for lower electronic states, 2 runs (96 to 97 atoms): 140 to 182 s each on 16 vCPUs (AMD EPYC).", "optB88-vdW single point on a slab, with a search for lower electronic states, 2 runs (96 to 97 atoms): 38 to 92 s each on 16 vCPUs (AMD EPYC).", "RPBE single point on a slab, with a search for lower electronic states, 2 runs (96 to 97 atoms): 33 to 48 s each on 16 vCPUs (AMD EPYC).", "rev-vdW-DF2 force constants of an adsorbate by finite differences in the DFT code (97 atoms): 134 s on 16 vCPUs (AMD EPYC)."]}